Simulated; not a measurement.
{"formula": "Ba2MgSn7", "space_group": "P-4m2", "property": "plasma frequency and Fermi velocity", "method": {"name": "r²SCAN", "program": "The DFT code and BoltzTraP2 26.3.1", "known_error": "In our tests on 28 metals, its plasma frequencies missed the measured ones by 13% in the median and were mostly too high, most of all in the magnets Fe and FeSn, at 1.7 and 2.6 times the measured."}, "notes": ["BoltzTraP2 interpolated the bands from 1085 irreducible k-points. The sums over the Fermi surface are at 300 K, without spin–orbit coupling. The plasma frequency is Drude's, unscreened. All electrons are taken to have one mean free path λ, which isn't calculated. Correlations that make electrons heavier are left out.", "The remaining notes are on the crystal's structure and ground state.", "r²SCAN puts grey tin, the reference for Sn, about 0.1 eV per atom too far below white tin, the metal (against the real difference in Mehl et al., arXiv:2010.07168). So a metal's formation energy can be about 0.1 eV too high for each Sn atom, as our fit to measured intermetallics also finds, with a wide scatter. That changes its energy above the hull only where elemental Sn is a competing phase."], "values": {"plasma_frequency_eV": 3.59, "rms_fermi_velocity_1e5_m_per_s": 6.49, "resistivity_times_mean_free_path_1e-16_ohm_m2": 26.7, "lowest_plasma_frequency_eV": 2.23, "highest_plasma_frequency_eV": 4.1, "resistivity_times_mean_free_path_along_best_axis_1e-16_ohm_m2": 21.7, "resistivity_times_mean_free_path_along_worst_axis_1e-16_ohm_m2": 49.7}, "structure": {"cell": {"a": 5.274, "c": 11.747}, "sites": [["Ba", "2g", 0, 0.5, 0.2536], ["Mg", "1a", 0, 0, 0], ["Sn", "1b", 0.5, 0.5, 0], ["Sn", "1c", 0.5, 0.5, 0.5], ["Sn", "1d", 0, 0, 0.5], ["Sn", "2g", 0, 0.5, 0.6202], ["Sn", "2g", 0, 0.5, 0.8767]], "relaxed_in": "r²SCAN", "starting_structure": "a calculated one from the Alexandria database"}, "ground_state": {"method": "r²SCAN", "program": "dft", "energy_above_hull_meV_per_atom": 104, "magnetic_order": "none"}, "notes_on_the_results": {"notes": ["The plasma frequency is 4.10 eV in the ab plane and 2.23 along c, with a root mean square of 3.59. On their own k-mesh, these sums have 0.38 states per eV and atom at the Fermi level.", "The resistivity times λ is 21.7 × 10⁻¹⁶ Ω m² in the ab plane and 49.7 along c, with a harmonic mean of 26.7."]}, "run_times": {"this_property": ["r²SCAN single point with band energies (10 atoms, 144 k-points, bands at 40 k-points): 32 s on 4 vCPUs (AMD EPYC).", "r²SCAN single point with band energies, 8 runs (10 atoms, 144 k-points): from 14 s (bands at 75 k-points) to 73 s (bands at 1,085 k-points) on 16 vCPUs (AMD EPYC), summing to 5.5 min.", "BoltzTraP2, band interpolation and Boltzmann transport, 5 runs (10 atoms, 6 bands): from 6 s (40 irreducible k-points) to 17 s (1,085 irreducible k-points) on 4 vCPUs (AMD EPYC), summing to 44 s.", "Together these used 93 vCPU-minutes."]}}